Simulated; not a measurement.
{"formula": "Cu6InO8", "space_group": "Fm-3m", "property": "magnetocrystalline anisotropy and orbital moments", "method": {"name": "r²SCAN with spin–orbit coupling, by second variation with a local stand-in for r²SCAN's exchange–correlation kernel in the spins' response", "program": "dft", "known_error": "On 20 ferromagnetic metals in our tests, given their measured structures and orders, it had the measured easy direction for 15 and the anisotropy constant within a factor of two for 10, but another order can reverse its sign."}, "notes": ["These values belong to the calculated collinear order, which may well not be the real one, and another order would have others.", "The finest k-mesh has 1,728 points, with 112 empty bands and a smearing of 0.1 eV.", "In the calculated order, spins are opposed in half of the Cu–Cu pairs at 3.23 Å and in all at 4.57 Å. The real crystal's pattern can be another.", "The remaining notes are on the crystal's structure and ground state.", "Without a U, r²SCAN can turn an insulating oxide or halide with moments into a metal.", "r²SCAN can give a metal moments that are too large, or that the real one lacks, and can choose the wrong order."], "caution": "The crystal's structure or ground state is in some doubt; see the notes after the results.", "values": {"anisotropy_constant_MJ_per_m3": null}, "structure": {"cell": {"a": 9.143}, "sites": [["Cu", "24d", 0, 0.25, 0.25], ["In", "4a", 0, 0, 0], ["O", "32f", 0.1425, 0.1425, 0.1425]], "relaxed_in": "r²SCAN", "starting_structure": "a calculated one from the Materials Project"}, "ground_state": {"method": "r²SCAN", "program": "dft", "energy_above_hull_meV_per_atom": 15, "magnetic_order": "ferrimagnetic"}, "notes_on_the_results": {"notes": ["None of the figures below is given as a value, since it is an oxide or a halide that comes out as a metal, which is often false and then spoils the anisotropy.", "Spin–orbit coupling is added to the collinear state by second variation. In r²SCAN the spin moments within atomic spheres are Cu 0.53 and −0.34; O 0.19 and −0.01 μB. The net spin moment gives μ₀M = 0.05 T.", "The easiest direction comes out as [1 0.37 0.37]. Spins along [0 1 −1] cost 0.0251 meV per magnetic atom more, and along [−0.73 1 1], the hardest, 0.0472. The barrier between the first two is K = 0.126 MJ/m³, to within about 0.034 from the k-points and their smearing. The order has less symmetry than the crystal, and these directions are for one of its domains.", "Orbital moments within atomic spheres, in second variation, with the spins along [1 0.37 0.37] and then along [0 1 −1], and positive where parallel to the atom's spin: Cu 0.026 and 0.026 μB.", "The remaining notes are on the crystal's structure and ground state.", "In its magnetic order, a distortion strains the crystal by up to 0.2% and shifts atoms by up to 0.03 Å, which is averaged out in the structure that is given."]}, "run_times": {"this_property": ["r²SCAN single point with force-theorem magnetic anisotropy, 2 runs (15 atoms, 6×6×6 k-mesh, spin-polarised): 56 s and 3.1 min (12×12×12 k-mesh for the non-self-consistent bands) on 16 vCPUs (AMD EPYC).", "pymatgen, Ewald sums of magnetic dipoles: 1 s on 4 vCPUs (AMD EPYC).", "Together these used 65 vCPU-minutes."]}}